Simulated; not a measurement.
{"formula": "AuAsTeO6", "space_group": "P-31c", "property": "optical response and colour of a metal", "method": {"name": "r²SCAN", "program": "dft", "known_error": "In our tests on 21 metals, its reflectance near 633 nm missed the measured one by 4 percentage points in the median, but by 19 to 28 in copper, TiN and AuAl₂, and in an earlier test by 38 in VN."}, "notes": ["The spectrum is that of independent particles, without local fields or spin–orbit coupling. The free electrons' damping isn't calculated, but taken as 0.1 eV. The transitions between bands are smeared by 0.1 eV, and their lifetimes, which would smooth peaks and dips, are left out.", "A reflectance is a flat surface's at normal incidence, and the colour is that of its mirror reflection in daylight. They and ε are means over polarisations. The film is free-standing and has that mean ε, and the sunlight is AM1.5G. The sphere is far smaller than the wavelength, and a value for a range is a mean over photon energy. The dip is the lowest clear local minimum from 390 to 750 nm, and its place is only rough."], "caution": "Some of these results are doubtful; see the notes after them.", "structure": {"cell": {"a": 5.04, "c": 10.705}, "sites": [["Au", "2b", 0, 0, 0], ["As", "2c", "1/3", "2/3", 0.25], ["Te", "2d", "2/3", "1/3", 0.25], ["O", "12i", 0.0136, 0.3844, 0.1513]], "relaxed_in": "r²SCAN", "starting_structure": "a guess, made by putting other elements into a known structure and scaling its cell"}, "values": {"unscreened_plasma_energy_of_free_electrons_eV": null, "polarisation_of_plasmon_and_onset": "none, as they are those of the mean ε", "lowest_plasmon_eV": null, "interband_onset_eV": 0.58, "reflectance_percent": {"450 nm": 11, "550 nm": 15, "633 nm": 14, "650 nm": 14}, "permittivity_at_633_nm": {"ε1": 4.4, "ε2": 1.5}, "dip_in_reflectance": {"wavelength_nm": 450, "reflectance_percent": 11}, "interband_ε2": {"0.5 eV": 0.5, "0.75 eV": 1.7, "1 eV": 1.9, "1.25 eV": 2.0, "1.5 eV": 1.7, "2 eV": 1.5, "3 eV": 0.68, "5 eV": 1.5}, "colour_CIELAB": {"L*": 45, "a*": -3, "b*": 6, "C*": 7}, "sunlight_absorbed_by_an_opaque_piece_percent": 85, "daylight_through_a_10_nm_film_percent": 81, "width_of_hyperbolic_range_eV": 0.0, "absorption_of_a_small_sphere_in_water_um2_per_um3": {"400 to 700 nm": 5.6, "700 to 1350 nm": 3.9}, "mean_interband_ε2_from_800_to_2500_nm": 1.7}, "ground_state": {"method": "r²SCAN", "program": "dft", "energy_above_hull_meV_per_atom": 132, "magnetic_order": "none"}, "notes_on_the_results": {"notes": ["In this method it is a semimetal, whose few free carriers depend on how the Fermi level is smeared. Their plasma energy comes out about 0.9 eV, which is too rough to count as a value, and the plasmon gets none either.", "Up to 8 eV, the mean ε₂ of the transitions between bands has 6 peaks, of which the lowest in energy and the most prominent are 2.0 at 1.2 eV, 2.2 at 3.6 eV, 2.0 at 4.6 eV and 3.3 at 7.0 eV. It first reaches 1 at 0.58 eV.", "At 633 nm, depending on the polarisation, it reflects 13% across c and 17% along c, a contrast of 4 points.", "Between 0.5 and 5 eV, a small sphere of it in water absorbs with its most prominent peak at 3.85 eV, where its cross-section for each volume is 16 μm² per μm³ and ε is 3.0 + 2.2i for the polarisation that absorbs most. The sphere's plasmon needs ε₁ near −3.5 and a small ε₂.", "The remaining notes are on the crystal's structure and ground state.", "The ground state's bands, in r²SCAN, touch or overlap only slightly, and that functional can close a real gap.", "Spin–orbit coupling takes the ground state's density of states at the Fermi level from 0.08 to 0.11 per eV per atom."]}, "run_times": {"this_property": ["r²SCAN single point with independent-particle optics (18 atoms, 324 k-points, 74 empty bands): 26 min on 16 vCPUs (AMD EPYC)."]}}